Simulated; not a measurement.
{"formula": "ZnNi2F6", "space_group": "P4_2/mnm", "property": "magnetic ground state among collinear orders", "method": {"name": "r²SCAN+U (U = 2.4 eV on Ni)", "program": "dft", "known_error": "On oxides and halides with a U in our tests, it told rightly whether a magnet has a net moment or is an antiferromagnet in 158 of 184, missed measured ordered moments by 0.3 μB on average, and gave an order to 10 of 11 that really have none. Its competing phases and elements may have used one too. Put on one zero, their energies agreed within 0.13 meV per atom in nine of ten, but about one magnetic run in fifty ended in another state."}, "notes": ["The moments are spins alone, and a site's is that within a sphere whose radius is about 0.4 of its atom's shortest bond.", "In our tests on five chlorides and bromides, the gap in r²SCAN with a U was up to 1.5 eV too narrow. We have tested no fluoride, whose gap may be several eV too narrow."], "caution": "Some of these results are doubtful; see the notes after them.", "structure": {"cell": {"a": 4.675, "c": 9.289}, "sites": [["Zn", "2a", 0, 0, 0], ["Ni", "4e", 0, 0, 0.3332], ["F", "4f", 0.305, 0.305, 0], ["F", "8j", 0.3027, 0.3027, 0.3322]], "relaxed_in": "r²SCAN+U (U = 2.4 eV on Ni)", "starting_structure": "a calculated one from the Alexandria database"}, "values": {"magnetic_order": "antiferromagnetic", "kind_of_order_is_decided_in_this_method": true, "net_moment_μB_per_formula_unit": 0.0, "site_moments_μB": {"Ni": [1.75, -1.75]}, "list_of_orders": [{"order": "the ground state's order (spins opposed in all of the Ni–Ni pairs at 3.10 Å, all at 3.65 Å and all at 6.19 Å)", "energy_meV_per_magnetic_atom": -11.4}, {"order": "spins opposed in none of the Ni–Ni pairs at 3.10 Å, all at 3.65 Å and none at 6.19 Å", "energy_meV_per_magnetic_atom": -10.5}, {"order": "spins opposed in all of the Ni–Ni pairs at 3.10 Å, half at 3.65 Å and all at 6.19 Å", "energy_meV_per_magnetic_atom": -6.4}, {"order": "spins opposed in all of the Ni–Ni pairs at 3.10 Å, half at 3.65 Å and none at 6.19 Å", "energy_meV_per_magnetic_atom": -6.3}, {"order": "parallel spins", "energy_meV_per_magnetic_atom": 0}]}, "ground_state": {"method": "r²SCAN+U", "program": "dft", "energy_above_hull_meV_per_atom": 1}, "notes_on_the_results": {"notes": ["By their coarse meshes of k-points, the list's energies can be several meV off.", "Spins are opposed in all of the Ni–Ni pairs at 3.10 Å and in all at 3.65 Å. The spins form alternating (001) layers, 1.5 to 3.1 Å apart.", "This is the lowest state found from 15 collinear starts. The list's distances and energies, per Ni, are from rougher runs with fewer k-points, on the structure relaxed from parallel spins. With the full k-points, and relaxed only where that promised a gain, this state lies 11.4 meV per Ni below parallel spins. Relaxing this order promised next to no gain, so its structure is the one to which the parallel start relaxed. The list leaves out further states, from −6.2 up."]}}